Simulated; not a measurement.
{"formula": "Hf3Ge2", "space_group": "P4/mbm", "property": "cell", "units": {"volume": "Å³ per atom", "a": "Å", "c": "Å"}, "notes": ["A calculated cell leaves out zero-point and thermal expansion, unless its method names them.", "The starting structure is a calculated one from the Materials Project, with 10 atoms in the primitive cell.", "A method without structure_from relaxed the crystal itself. Its time sums all of its runs on this crystal, with any search of magnetic orders. A method with structure_from starts from that ground state, whose runs its time leaves out, and so does one with relaxed_again_from, which then relaxes the crystal by its own method. Runs on elements and free atoms, which many crystals share, are mostly left out too. Machines differ, so like runs' times can differ severalfold. K-points are counted before symmetry."], "calculated": {"learned potentials": [{"method": "MACE-MPA-0 (a learned potential that was trained on PBE), at its own relaxed structure and not DFT's", "program": "UPET 0.3.1; MACE 0.3.16; ASE 3.30", "calculation": "a look by learned potentials", "values": {"volume": 18.68}, "vCPU_hours": 0.32, "longest_run": "The learned potentials MACE-MPA-0, PET-MAD, PET-OMat and PET-OMATPES, relaxation in each (36 atoms): 38 s on 4 vCPUs (AMD EPYC)", "time_is_shared_with": ["PET-MAD", "PET-OMATPES", "PET-OMat"]}, {"method": "PET-MAD (a learned potential that was trained on r²SCAN), at its own relaxed structure and not DFT's", "program": "UPET 0.3.1; MACE 0.3.16; ASE 3.30", "calculation": "a look by learned potentials", "values": {"volume": 18.66}, "vCPU_hours": 0.32, "longest_run": "The learned potentials MACE-MPA-0, PET-MAD, PET-OMat and PET-OMATPES, relaxation in each (36 atoms): 38 s on 4 vCPUs (AMD EPYC)", "time_is_shared_with": ["PET-OMATPES", "PET-OMat", "MACE-MPA-0"]}, {"method": "PET-OMat (a learned potential that was trained on PBE), at its own relaxed structure and not DFT's", "program": "UPET 0.3.1; MACE 0.3.16; ASE 3.30", "calculation": "a look by learned potentials", "values": {"volume": 18.96}, "vCPU_hours": 0.32, "longest_run": "The learned potentials MACE-MPA-0, PET-MAD, PET-OMat and PET-OMATPES, relaxation in each (36 atoms): 38 s on 4 vCPUs (AMD EPYC)", "time_is_shared_with": ["PET-MAD", "PET-OMATPES", "MACE-MPA-0"]}, {"method": "PET-OMATPES (a learned potential that was trained on r²SCAN), at its own relaxed structure and not DFT's", "program": "UPET 0.3.1; MACE 0.3.16; ASE 3.30", "calculation": "a look by learned potentials", "values": {"volume": 18.66}, "vCPU_hours": 0.32, "longest_run": "The learned potentials MACE-MPA-0, PET-MAD, PET-OMat and PET-OMATPES, relaxation in each (36 atoms): 38 s on 4 vCPUs (AMD EPYC)", "time_is_shared_with": ["PET-MAD", "PET-OMat", "MACE-MPA-0"]}], "the local density approximation": [{"method": "LDA", "program": "our DFT code", "values": {"volume": 17.8, "a": 7.02, "c": 3.613}, "vCPU_hours": 0.079, "longest_run": "Our DFT code, LDA single point with band energies (10 atoms, 252 k-points, bands at 138 k-points): 18 s on 4 vCPUs (AMD EPYC)"}], "GGAs": [{"method": "AM05", "program": "VASP 6.6.1", "values": {"volume": 18.26, "a": 7.078, "c": 3.645}}, {"method": "BLYP", "program": "our DFT code", "values": {"volume": 19.77, "a": 7.246, "c": 3.765}, "vCPU_hours": 0.27, "longest_run": "Our DFT code, BLYP single point (20 atoms, 96 k-points, spin-polarised, light settings): 31 s on 4 vCPUs (AMD EPYC)"}, {"method": "PBE", "program": "VASP 6.6.1", "values": {"volume": 19.02, "a": 7.164, "c": 3.706}}, {"method": "PBE", "program": "our DFT code", "values": {"volume": 19.02, "a": 7.165, "c": 3.705}, "vCPU_hours": 0.084, "longest_run": "Our DFT code, PBE single point with band energies (10 atoms, 224 k-points, bands at 138 k-points): 19 s on 4 vCPUs (AMD EPYC)"}, {"method": "PBEsol", "program": "our DFT code", "values": {"volume": 18.32, "a": 7.078, "c": 3.657}, "vCPU_hours": 0.31, "longest_run": "Our DFT code, PBEsol single point (20 atoms, 96 k-points, spin-polarised, light settings): 28 s on 4 vCPUs (AMD EPYC)"}, {"method": "PBEsol", "program": "VASP 6.6.1", "values": {"volume": 18.32, "a": 7.086, "c": 3.648}}, {"method": "revPBE", "program": "our DFT code", "values": {"volume": 19.33, "a": 7.198, "c": 3.731}, "vCPU_hours": 0.17, "longest_run": "Our DFT code, revPBE single point with band energies (10 atoms, 224 k-points, bands at 138 k-points): 36 s on 4 vCPUs (AMD EPYC)"}, {"method": "RPBE", "program": "our DFT code", "values": {"volume": 19.45, "a": 7.211, "c": 3.74}, "vCPU_hours": 0.19, "longest_run": "Our DFT code, RPBE single point with band energies (10 atoms, 224 k-points, bands at 138 k-points): 19 s on 4 vCPUs (AMD EPYC)"}], "GGAs with dispersion forces": [{"method": "BEEF-vdW", "program": "VASP 6.6.1", "values": {"volume": 19.01, "a": 7.165, "c": 3.703}}, {"method": "optB86b-vdW", "program": "VASP 6.6.1", "values": {"volume": 18.57, "a": 7.108, "c": 3.674}}, {"method": "optB88-vdW", "program": "VASP 6.6.1", "values": {"volume": 18.82, "a": 7.139, "c": 3.694}}, {"method": "PBE+D3", "program": "our DFT code", "values": {"volume": 18.45, "a": 7.096, "c": 3.665}, "vCPU_hours": 0.36, "longest_run": "Our DFT code, PBE+D3 single point (20 atoms, 96 k-points, spin-polarised, light settings): 44 s on 4 vCPUs (AMD EPYC)"}, {"method": "rev-vdW-DF2", "program": "VASP 6.6.1", "values": {"volume": 18.62, "a": 7.118, "c": 3.674}}, {"method": "revPBE+D3", "program": "our DFT code", "values": {"volume": 18.28, "a": 7.077, "c": 3.65}, "vCPU_hours": 0.42, "longest_run": "Our DFT code, revPBE+D3 single point (20 atoms, 96 k-points, spin-polarised, light settings): 48 s on 4 vCPUs (AMD EPYC)"}, {"method": "rVV10", "program": "VASP 6.6.1", "values": {"volume": 19.27, "a": 7.209, "c": 3.707}}, {"method": "vdW-DF-cx", "program": "VASP 6.6.1", "values": {"volume": 18.36, "a": 7.09, "c": 3.652}}, {"method": "vdW-DF2", "program": "VASP 6.6.1", "values": {"volume": 20.15, "a": 7.31, "c": 3.771}}, {"method": "vdW-DF3-opt2", "program": "VASP 6.6.1", "values": {"volume": 18.55, "a": 7.111, "c": 3.669}}], "meta-GGAs": [{"method": "LAK", "program": "VASP 6.6.1", "values": {"volume": 19.29, "a": 7.178, "c": 3.745}}, {"method": "MS2", "program": "VASP 6.6.1", "values": {"volume": 18.21, "a": 7.072, "c": 3.642}}, {"method": "OFR2", "program": "VASP 6.6.1", "values": {"volume": 18.42, "a": 7.084, "c": 3.67}}, {"method": "revTPSS", "program": "VASP 6.6.1", "values": {"volume": 18.31, "a": 7.08, "c": 3.653}}, {"method": "r²SCAN", "program": "our DFT code", "values": {"volume": 18.75, "a": 7.115, "c": 3.703}, "vCPU_hours": 0.62, "longest_run": "Our DFT code, r²SCAN single point (20 atoms, 96 k-points, spin-polarised, light settings): 20 s on 16 vCPUs (AMD EPYC)"}, {"method": "r²SCAN", "program": "VASP 6.6.1", "values": {"volume": 18.68, "a": 7.11, "c": 3.696}}, {"method": "r²SCAN", "program": "ABINIT 10.8.3", "values": {"volume": 18.78, "a": 7.118, "c": 3.706}}, {"method": "r²SCAN+D3", "program": "our DFT code", "values": {"volume": 18.5, "a": 7.087, "c": 3.683}, "vCPU_hours": 0.7, "longest_run": "Our DFT code, r²SCAN+D3 relaxation (10 atoms, 192 k-points, spin-polarised, 5 steps): 31 s on 16 vCPUs (AMD EPYC)"}, {"method": "r²SCAN+D4", "program": "our DFT code", "values": {"volume": 18.65, "a": 7.105, "c": 3.696}, "vCPU_hours": 0.69, "longest_run": "Our DFT code, r²SCAN+D4 single point (10 atoms, 180 k-points, spin-polarised, light settings): 27 s on 16 vCPUs (Intel Xeon)"}, {"method": "r²SCAN+rVV10", "program": "our DFT code", "values": {"volume": 18.57, "a": 7.096, "c": 3.687}, "vCPU_hours": 0.79, "longest_run": "Our DFT code, r²SCAN+rVV10 relaxation (10 atoms, 192 k-points, spin-polarised, 5 steps): 42 s on 16 vCPUs (AMD EPYC)"}, {"method": "r²SCAN-L", "program": "VASP 6.6.1", "values": {"volume": 18.82, "a": 7.129, "c": 3.703}}, {"method": "SCAN", "program": "VASP 6.6.1", "values": {"volume": 18.27, "a": 7.086, "c": 3.639}}], "hybrid functionals": [{"method": "B3LYP", "program": "our DFT code", "values": {"volume": 19.39, "a": 7.185, "c": 3.755}, "vCPU_hours": 1.6, "longest_run": "Our DFT code, B3LYP relaxation (10 atoms, 64 k-points, 5 steps): 3.9 min on 16 vCPUs (AMD EPYC)"}, {"method": "HSE06", "program": "our DFT code", "values": {"volume": 18.85, "a": 7.122, "c": 3.717}, "vCPU_hours": 1.5, "longest_run": "Our DFT code, HSE06 relaxation (10 atoms, 64 k-points, 4 steps): 3.4 min on 16 vCPUs (Intel Xeon)"}, {"method": "HSE06", "program": "VASP 6.6.1", "values": {"volume": 18.65, "a": 7.086, "c": 3.715}}, {"method": "HSE06+D3", "program": "our DFT code", "values": {"volume": 18.08, "a": 7.031, "c": 3.657}, "vCPU_hours": 1.9, "longest_run": "Our DFT code, HSE06+D3 relaxation (10 atoms, 64 k-points, 6 steps): 4.4 min on 16 vCPUs (Intel Xeon)"}, {"method": "HSEsol", "program": "our DFT code", "values": {"volume": 18.39, "a": 7.066, "c": 3.684}, "vCPU_hours": 1.3, "longest_run": "Our DFT code, HSEsol relaxation (10 atoms, 64 k-points, 5 steps): 2.8 min on 16 vCPUs (AMD EPYC)"}, {"method": "PBE0", "program": "our DFT code", "values": {"volume": 18.83, "a": 7.119, "c": 3.715}, "vCPU_hours": 2.1, "longest_run": "Our DFT code, PBE0 relaxation (10 atoms, 64 k-points, 4 steps): 5.6 min on 16 vCPUs (Intel Xeon)"}, {"method": "r²SCAN0", "program": "our DFT code", "values": {"volume": 18.69, "a": 7.1, "c": 3.707}, "vCPU_hours": 2.1, "longest_run": "Our DFT code, r²SCAN0 relaxation (10 atoms, 64 k-points, 4 steps): 5.8 min on 16 vCPUs (Intel Xeon)"}, {"method": "r²SCANh", "program": "our DFT code", "values": {"volume": 18.73, "a": 7.108, "c": 3.707}, "vCPU_hours": 1.4, "longest_run": "Our DFT code, r²SCANh relaxation (10 atoms, 64 k-points, 4 steps): 3.0 min on 16 vCPUs (AMD EPYC)"}]}}